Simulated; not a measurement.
{"formula": "Pu2PoO6", "space_group": "P-3m1", "property": "relaxed structure and formation energy", "method": {"name": "r²SCAN", "program": "dft", "known_error": "On compounds of Pa to Cm in our tests, with or without rVV10, it missed over 50 measured formation enthalpies by 0.07 to 0.08 eV per atom and 147 volumes by 2.2% on average."}, "notes": ["DFT took every step of the relaxation. No distortion of lower symmetry was looked for, except any that an order of spins or orbitals brings, so the crystal may be unstable against one.", "The values with spin–orbit coupling rest on a further run, with no atom moved and the spins started along c. All the others leave it out. With Pa to Cm we haven't tested the coupling's effect on the formation energy against measurement, and it can differ much between functionals and between programs.", "The hull is built from a list of measured and predicted phases of these elements, in the same method. Most of those were relaxed by a learned potential and then loosely by DFT, which in a few left the potential's cell as it was.", "In our tests the cohesive energies of Th to Cm missed by up to 1 eV per atom.", "Without spin–orbit coupling, which lowers free atoms of Tl, Pb, Bi and Po, the cohesive energy is too high.", "The density takes Po's mass number as 209.", "The density takes Pu's mass number as 244.", "A label such as O1 counts that element's sites, in the structure's order.", "Nearly all the compounds of Po from which the hull is built are copies of like elements' compounds, so a missing competing phase is likelier than usual.", "A partly filled 5f shell has several states in r²SCAN, and a calculation can end in one that is up to 0.1 eV per atom above the lowest, with another gap and another ranking of the magnetic orders.", "The moments on plutonium are the spins alone, without the orbital moment, which opposes the spin and is usually as large or larger. The real moments on plutonium, and their order, may be quite different, or they may vanish.", "Its gap is called direct or indirect in the zone of the magnetic cell, which is twice as large as the crystal's primitive cell and folds its bands. r²SCAN puts the filled 5f levels of plutonium too high and the empty ones too low, so the real gap may be much wider than r²SCAN's, as it was by 1.5 to 2 eV in our tests of three dioxides.", "With spin–orbit coupling a gap in r²SCAN is usually too narrow, so it needn't be nearer the real one than the gap without.", "r²SCAN can choose the wrong magnetic order, or give one to a crystal that really has none."], "values": {"formation_energy_eV_per_atom": -2.727, "energy_above_hull_meV_per_atom": 23, "cohesive_energy_eV_per_atom": 5.58, "band_gap_eV": 1.3, "gap_is_direct": false, "least_direct_gap_eV": 1.41, "density_g_per_cm3": 11.04, "volume_Å3_per_atom": 13.25, "magnetic_order": "antiferromagnetic", "kind_of_order_is_decided_in_this_method": true, "net_moment_μB_per_formula_unit": 0.0, "formation_energy_with_spin_orbit_eV_per_atom": -2.674, "band_gap_with_spin_orbit_eV": 1.19, "dimensions_of_bonding": 3, "is_polar": false, "nearest_neighbours_Å": {"Pu–O": 2.32, "Po–O": 2.35}, "neighbours": {"Pu": "8 O (1 at 2.32, 1 at 2.34 and 6 at 2.35 Å) [PuO₈ cube]", "Po": "8 O at 2.35 Å [PoO₈ cube]", "O1": "3 Pu at 2.35 Å and 1 Po at 2.35 Å", "O2": "1 Pu at 2.34 Å and 3 Po at 2.35 Å", "O3": "4 Pu (1 at 2.32 and 3 at 2.35 Å)"}, "shortest_distances_of_other_pairs_Å": {"Pu–Pu": 3.81, "Po–Po": 3.83, "Pu–Po": 3.84}, "lowest_mixture_of_other_formulas": [{"formula": "PuO2", "space_group": "Fm-3m", "share_of_atoms": 0.667, "formation_energy_eV_per_atom": -3.581, "structure_is_from": "the Materials Project"}, {"formula": "PoO2", "space_group": "Pbca", "share_of_atoms": 0.333, "formation_energy_eV_per_atom": -1.09, "structure_is_by_analogy": true}], "energy_above_that_mixture_meV_per_atom": 23}, "structure": {"cell": {"a": 3.833, "c": 9.371}, "sites": [["Pu", "2d", "1/3", "2/3", 0.3343], ["Po", "1a", 0, 0, 0], ["O", "2c", 0, 0, 0.2508], ["O", "2d", "1/3", "2/3", 0.0843], ["O", "2d", "1/3", "2/3", 0.5819]], "relaxed_in": "r²SCAN", "before_relaxation": {"source": "a guess, made by putting other elements into another crystal's structure, with its cell estimated from like compounds, by learned potentials and a fit to DFT's volumes", "space_group": "P-3m1", "cell": {"a": 3.708, "c": 10.306}, "sites": [["Pu", "2d", "1/3", "2/3", 0.3387], ["Po", "1a", 0, 0, 0], ["O", "2c", 0, 0, 0.2597], ["O", "2d", "1/3", "2/3", 0.0887], ["O", "2d", "1/3", "2/3", 0.5806]]}}, "notes_on_the_results": {"notes": ["Through its 8 O, Pu shares edges with 9 Pu and 3 Po. Through its 8 O, Po shares edges with 6 Pu and 6 Po.", "The formation energy is relative to distorted δ-Pu (not its usual form, antiferromagnetic in r²SCAN, unlike the real metal), simple cubic Po and O₂ molecules.", "The PoO₂ in the mixture lies 73 meV per atom below a measured form, which is in space group Fm-3m (COD 1534201).", "Another structure of this formula, one built by analogy with a form of Ce₂ThO₆, in space group Immm, lies 8 meV per atom above the crystal.", "The relaxed crystal is itself among the listed phases, one built by analogy with a form of Ce₂ThO₆.", "Polonium and plutonium have no stable isotopes, so this crystal is radioactive.", "In its magnetic order, a distortion strains the crystal by up to 0.5% and shifts atoms by up to 0.03 Å, which is averaged out in the structure that is given. Before that averaging, Pu has 8 O at 2.32 to 2.39 Å.", "Spin–orbit coupling changes the gap by at most a third, and on average narrows the direct gaps by under a third of the least one, so the bands are taken not to be inverted by it."]}, "run_times": {"relaxation_and_ground_state": ["r²SCAN single point, 10 runs (spin-polarised): from 23 s (9 atoms, 72 k-points) to 78 s (9 atoms, 400 k-points) on 4 vCPUs (Intel Xeon), summing to 6.2 min.", "r²SCAN single point, 12 runs (spin-polarised): from 13 s (18 atoms, 144 k-points, light settings) to 5.4 min (36 atoms, 144 k-points) on 16 vCPUs, summing to 16 min.", "r²SCAN relaxation, 6 runs (spin-polarised): from 71 s (9 atoms, 192 k-points, 10 steps) to 16 min (36 atoms, 24 k-points, 26 steps) on 16 vCPUs (Intel Xeon), summing to 25 min.", "r²SCAN relaxation (9 atoms, 144 k-points, spin-polarised, 2 steps): 59 s on 4 vCPUs (Intel Xeon).", "r²SCAN single point with band energies, 2 runs (18 atoms, 288 k-points, spin-polarised): 2.1 min (bands at 28 k-points) and 2.3 min (bands at 95 k-points) on 16 vCPUs (Intel Xeon).", "r²SCAN single point with band energies (18 atoms, 24 k-points, bands at 15 k-points, spin-polarised): 64 s on 4 vCPUs (Intel Xeon).", "r²SCAN+SOC single point with band energies, 2 runs (18 atoms, 24 k-points): 3.0 min (bands at 15 k-points) and 26 min (with a search for the band edges over many further k-points) on 16 vCPUs (Intel Xeon).", "Together these used 20 vCPU-hours."]}}